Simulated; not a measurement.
{"formula": "Y4GaGe3", "space_group": "Pmm2", "property": "orbital make-up of the electronic states", "method": {"name": "r²SCAN, with Löwdin's projections of the states", "program": "our DFT code", "known_error": "In our tests on 61 crystals, our DFT code and VASP agreed within 0.05 eV on a centre and 1 point on a share nine times in ten, but another choice of orbitals often changes a share by 10 to 60% of itself, and typically moves a centre by 0.1 eV, or by 0.3 for an early metal's d and 0.7 for a metal's p."}, "notes": ["Our DFT code projects the states on free atoms' orbitals, made orthogonal by Löwdin's method, and our own script averages over energy, so counts and shares are approximate.", "A shell's centre is the mean energy of the middle 80% of its filled states, over all its element's atoms, and its marks are the means around their 10% and 90% points. Its count includes its share of the bonds, so a formally empty shell has one too.", "Energies are from the Fermi level, and states are counted down to −17 eV. A shell may have gaps between its marks, so its centre is a mean and needn't be a level. Weight in a distant band can pull a mark far out, and the centre too.", "Densities of states are of both spins, and are converged to about 5%, except beside narrow peaks and in dips. Those at the Fermi level are averaged over about 0.1 eV, so beside a steep edge they take in its tail.", "The rest of the states lies in shells that aren't named, such as most elements' outer s, or in no orbital, as between the atoms. Most metals' empty p shells aren't projected on, so their neighbours' counts and shares take in part of that weight.", "The d shell of Y is wide enough to take in part of the neighbours' states, so its weight in the filled states and at the Fermi level can be too high."], "values": {"filled_shells": {"Y 4d": {"electrons_per_atom": 2.1, "centre_eV": -1.97, "lower_mark_eV": -6.8, "upper_mark_eV": -0.3}, "Ga 4s": {"electrons_per_atom": 1.1, "centre_eV": -6.31, "lower_mark_eV": -9.6, "upper_mark_eV": -3.1}, "Ga 4p": {"electrons_per_atom": 2.3, "centre_eV": -2.17, "lower_mark_eV": -6.7, "upper_mark_eV": -0.6}, "Ge 4s": {"electrons_per_atom": 1.3, "centre_eV": -8.76, "lower_mark_eV": -10.6, "upper_mark_eV": -5.5}, "Ge 4p": {"electrons_per_atom": 3.0, "centre_eV": -2.7, "lower_mark_eV": -5.7, "upper_mark_eV": -1.2}}, "states_at_the_fermi_level_per_eV_per_atom": 0.52, "mean_states_per_eV_per_atom_in_ranges_from_the_fermi_level": {"−1.5 to 0 eV": 0.5, "−0.3 to 0 eV": 0.53, "0 to 0.3 eV": 0.52, "0 to 1.5 eV": 0.46}, "shares_at_the_fermi_level_percent": {"Y 4d": 76, "Ge 4p": 12, "Ga 4p": 7, "the rest": 5}, "states_at_the_fermi_level_per_eV_per_atom_of_its_element": {"Y 4d": 0.79, "Ga 4s": 0.011, "Ga 4p": 0.28, "Ge 4s": 0.007, "Ge 4p": 0.17}}, "structure": {"cell": {"a": 3.962, "b": 4.316, "c": 10.753}, "sites": [["Y", "1a", 0, 0, 0], ["Y", "1b", 0, 0.5, 0.4989], ["Y", "1c", 0.5, 0, 0.2765], ["Y", "1d", 0.5, 0.5, 0.777], ["Ga", "1a", 0, 0, 0.7169], ["Ge", "1b", 0, 0.5, 0.2231], ["Ge", "1c", 0.5, 0, 0.5582], ["Ge", "1d", 0.5, 0.5, 0.0551]], "relaxed_in": "r²SCAN", "starting_structure": "a calculated one, made by putting other elements into a structure from the Materials Project or the Crystallography Open Database and relaxing it with the learned potential PET-OMat"}, "ground_state": {"method": "r²SCAN", "program": "our DFT code", "energy_above_hull_meV_per_atom": 10, "magnetic_order": "none"}, "notes_on_the_results": {"notes": ["Within 1.5 eV of the Fermi level the density of states, per eV and atom and averaged over about 0.1 eV, is highest (0.65) at −0.45 eV. Within 1.5 eV of the Fermi level it is lowest (0.34) at −0.90 eV."]}, "run_times": {"this_property": ["Our DFT code, r²SCAN single point with density of states (8 atoms, 288 k-points, 1,530-point k-mesh for the density of states): 39 s on 16 vCPUs (AMD EPYC)."]}}